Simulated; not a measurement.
{"formula": "MgZn7O8", "space_group": "Cm", "property": "point defect", "of": {"defect": "F on O's site", "site": ["O", "2a", 0.775, 0, 0.6682]}, "method": {"name": "HSE06 supercell at one k-point, with the atoms held where r²SCAN left them after a search in PBEsol, and corrected for its size", "program": "VASP 6.6.1, with our DFT code for the band gap and the permittivities, and pydefect 0.10.1 for the correction", "known_error": "Twenty donors' levels were 0.13 eV from measured ones on average, but the eight deeper than 0.1 eV were 0.3 off and the worst 1.2."}, "notes": ["Charges from +1 to −1 were calculated, in a supercell of 64 atoms whose images lie 10.0 Å apart. There, at one mean-value k-point, away from Γ, VASP relaxed ten defect structures with PBEsol, and then, with r²SCAN, the best at each charge that the defect held. A relaxation stops, often at its first step in the second functional, once it is predicted to gain under 4 meV more in the first or 8 meV in the second, and that gain is counted. One that runs out of steps may have up to 50 meV left. The size correction (after Kumagai and Oba) uses a static permittivity of 8.2 to 9.1 by axis. Of three sites it is on the one that is lowest at a charge of +1, by 0.00 and 0.03 eV in PBEsol. Its other charges were started only there, and on another site its levels may differ. Of the six sites that O has, only three were calculated.", "A DX centre isn't ruled out, since the search has missed that deep state of charge −1 in other such donors. Only the nearest neighbours are listed, so longer bonds may be left out.", "The remaining notes are on the crystal's structure and ground state.", "The gap of an oxide of Zn, Cd, In or tetravalent Sn in r²SCAN is often half the real one."], "caution": "Some of these results are doubtful; see the notes after them.", "values": {"host_band_gap_eV": 2.82, "stable_charges": [1, 0], "transition_levels": [{"charges": "+1/0", "above_valence_band_eV": 2.77, "below_conduction_band_eV": 0.04, "kind": "shallow donor"}]}, "structure": {"cell": {"a": 10.398, "b": 6.478, "c": 7.649, "beta": 132.82}, "sites": [["Mg", "2a", 0, 0, 0], ["Zn", "2a", 0.0854, 0, 0.6678], ["Zn", "2a", 0.5023, 0, 0.0019], ["Zn", "2a", 0.5832, 0, 0.6656], ["Zn", "4b", 0.2499, 0.2514, 0.4994], ["Zn", "4b", 0.3349, 0.2482, 0.167], ["O", "2a", 0.1894, 0, 0.9999], ["O", "2a", 0.2754, 0, 0.6672], ["O", "2a", 0.6926, 0, 0.0006], ["O", "2a", 0.775, 0, 0.6682], ["O", "4b", 0.0245, 0.2493, 0.166], ["O", "4b", 0.441, 0.2505, 0.5001]], "relaxed_in": "r²SCAN", "starting_structure": "an ordered model of a disordered alloy, made by putting other elements into a structure from the Materials Project or the Crystallography Open Database and relaxing it with the learned potential PET-OMat"}, "ground_state": {"method": "r²SCAN", "program": "our DFT code", "energy_above_hull_meV_per_atom": 12, "magnetic_order": "none"}, "notes_on_the_results": {"notes": ["VASP then ran HSE06 on two of the defect's structures and on the perfect cell, with the atoms held. Those are the states that were stable in r²SCAN or might become so, and the hybrid hasn't tested any other charge. The valence-band top is the perfect cell's highest level, moved by r²SCAN's step from its k-point to the true top, and the gap of 2.8 eV is HSE06's by our DFT code.", "As the Fermi level rises through the gap, the defect's charge goes from +1 to 0. (+1/0) is shallow: no deeper state of its electron was found, and a hydrogen-like model with a calculated band mass of 0.23 free-electron masses binds it by roughly 0.044 eV. No negative state was found to be stable in the gap.", "Counting from the valence-band top, the study from r²SCAN's energies, in the same gap, has (+1/0) shallow, about 0.044 eV from the conduction-band bottom by a hydrogen-like model.", "At a charge of +1, it has 1 Mg at 1.98 Å and 3 Zn at 2.20 to 2.23 Å, where O had 1 Mg at 1.96 Å and 3 Zn at 1.97 Å.", "In HSE06 some of the charge is in a band at a charge of 0, so that state is left out.", "These further numbers aren't settled. A state at a charge of 0 isn't counted, since some of the charge is in a band. If it is counted, then by HSE06's own states, at +1 and 0, (+1/0) lies 0.49 eV inside the conduction band. The energy of so spread an electron depends on the cell. At its one k-point, the perfect crystal's lowest empty level lies 0.96 eV above the conduction-band bottom, and the electron gains up to 0.17 eV by exchange with itself.", "A shallow level's depth isn't the hybrid's own, since the model takes its mass and permittivity from the study in r²SCAN. HSE06 often makes so wide a gap too narrow, by a few tenths of an eV or, in the widest, by over 2 eV, so levels may lie further from one edge or both than is given, and one just inside the true gap may be missed."]}, "run_times": {"this_property": ["Our DFT code, r²SCAN single point (16 atoms, 45 k-points): 9 s on 4 vCPUs (AMD EPYC 9R45).", "Our DFT code, HSE06 single point (16 atoms, 45 k-points): 49 s on 16 vCPUs (Intel Xeon 6975P-C).", "Our DFT code, r²SCAN single point with band energies (16 atoms, 100 k-points, bands at 4 k-points): 26 s on 4 vCPUs (Intel Xeon 6975P-C).", "Our DFT code, r²SCAN DFPT Γ-point phonons, permittivity and Born charges with their ground state (16 atoms, 96 k-points, 336-point k-mesh for the density and further k-points of its own for the field's response): 19 min on 4 vCPUs (Intel Xeon Platinum 8488C).", "pydefect, finite-size charge corrections, 10 runs: 2 to 5 s each on 4 vCPUs (AMD EPYC), summing to 23 s.", "Its runs, timed or not, include those on the perfect crystal, and the semilocal search for the defect's structures."]}}